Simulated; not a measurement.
{"formula": "La6Ir3As", "space_group": "P2_1/m", "property": "plasma frequency and Fermi velocity", "method": {"name": "r²SCAN", "program": "The DFT code and BoltzTraP2 26.3.1", "known_error": "In our tests on 28 metals, its plasma frequencies missed the measured ones by 13% in the median and were mostly too high, most of all in the magnets Fe and FeSn, at 1.7 and 2.6 times the measured."}, "notes": ["BoltzTraP2 interpolated the bands from 1909 irreducible k-points. The sums over the Fermi surface are at 300 K, without spin–orbit coupling. The plasma frequency is Drude's, unscreened. All electrons are taken to have one mean free path λ, which isn't calculated. Correlations that make electrons heavier are left out."], "structure": {"cell": {"a": 11.993, "b": 4.262, "c": 12.157, "beta": 108.14}, "sites": [["La", "2e", 0.0408, 0.25, 0.3972], ["La", "2e", 0.1036, 0.25, 0.9416], ["La", "2e", 0.3749, 0.25, 0.544], ["La", "2e", 0.5794, 0.25, 0.9069], ["La", "2e", 0.7156, 0.25, 0.2368], ["La", "2e", 0.7762, 0.25, 0.7367], ["Ir", "2e", 0.0527, 0.25, 0.1671], ["Ir", "2e", 0.3442, 0.25, 0.9172], ["Ir", "2e", 0.8072, 0.25, 0.5016], ["As", "2e", 0.4461, 0.25, 0.3113]], "relaxed_in": "r²SCAN", "starting_structure": "a calculated one from the Alexandria database"}, "values": {"plasma_frequency_eV": 1.62, "rms_fermi_velocity_1e5_m_per_s": 2.34, "resistivity_times_mean_free_path_1e-16_ohm_m2": 47.9, "lowest_plasma_frequency_eV": 1.4, "highest_plasma_frequency_eV": 1.8, "resistivity_times_mean_free_path_along_best_axis_1e-16_ohm_m2": 39.0, "resistivity_times_mean_free_path_along_worst_axis_1e-16_ohm_m2": 62.2}, "ground_state": {"method": "r²SCAN", "program": "dft", "energy_above_hull_meV_per_atom": 26, "magnetic_order": "none"}, "notes_on_the_results": {"notes": ["The plasma frequency is 1.80 eV along b, 1.62 at 6° from [10−1] and 1.40 at 7° from [101], with a root mean square of 1.62. On their own k-mesh, these sums have 0.54 states per eV and atom at the Fermi level.", "The resistivity times λ is 39.0 × 10⁻¹⁶ Ω m² along b, 47.9 along [10−1] and 62.2 at 2° from [101], with a harmonic mean of 47.9."]}, "run_times": {"this_property": ["r²SCAN single point with band energies, 11 runs (20 atoms, 84 k-points): from 27 s (bands at 44 k-points) to 4.4 min (bands at 757 k-points) on 16 vCPUs (Intel Xeon), summing to 24 min.", "BoltzTraP2, band interpolation and Boltzmann transport, 5 runs (20 atoms): from 3 s (9 bands, 44 irreducible k-points) to 17 s (10 bands, 1,909 irreducible k-points) on 4 vCPUs (Intel Xeon), summing to 31 s.", "Together these used 6.5 vCPU-hours."]}}